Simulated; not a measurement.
{"formula": "BaMgTl", "space_group": "P4/nmm", "property": "orbital make-up of the electronic states", "method": {"name": "r²SCAN, with Löwdin's projections of the states", "program": "our DFT code", "known_error": "In our tests on 61 crystals, our DFT code and VASP agreed within 0.05 eV on a centre and 1 point on a share nine times in ten, but another choice of orbitals often changes a share by 10 to 60% of itself, and typically moves a centre by 0.1 eV, or by 0.3 for an early metal's d and 0.7 for a metal's p."}, "notes": ["Our DFT code projects the states on free atoms' orbitals, made orthogonal by Löwdin's method, and our own script averages over energy, so counts and shares are approximate.", "A shell's centre is the mean energy of the middle 80% of its filled states, over all its element's atoms, and its marks are the means around their 10% and 90% points. Its count includes its share of the bonds, so a formally empty shell has one too.", "Energies are from the Fermi level, and states are counted down to −17 eV. A shell may have gaps between its marks, so its centre is a mean and needn't be a level. Weight in a distant band can pull a mark far out, and the centre too.", "Densities of states are of both spins, and are converged to about 5%, except beside narrow peaks and in dips. Those at the Fermi level are averaged over about 0.1 eV, so beside a steep edge they take in its tail.", "The rest of the states lies in shells that aren't named, such as most elements' outer s, or in no orbital, as between the atoms. Most metals' empty p shells aren't projected on, so their neighbours' counts and shares take in part of that weight.", "The empty d shell of Ba is projected on for the shares, and not for the counts.", "The d shell of Ba is wide enough to take in part of the neighbours' states, so its weight at the Fermi level can be too high.", "These states are calculated without spin–orbit coupling, which would split Ba 5p and Tl 6p."], "structure": {"origin_choice": 2, "cell": {"a": 4.983, "c": 8.267}, "sites": [["Ba", "2c", 0.25, 0.25, 0.3318], ["Mg", "2a", 0.75, 0.25, 0], ["Tl", "2c", 0.25, 0.25, 0.7904]], "relaxed_in": "r²SCAN", "starting_structure": "a calculated one from the Open Quantum Materials Database"}, "values": {"filled_shells": {"Ba 5p": {"electrons_per_atom": 6.0, "centre_eV": -14.16, "lower_mark_eV": -14.3, "upper_mark_eV": -14.1}, "Tl 6s": {"electrons_per_atom": 1.7, "centre_eV": -6.55, "lower_mark_eV": -7.2, "upper_mark_eV": -4.1}, "Tl 6p": {"electrons_per_atom": 3.5, "centre_eV": -1.19, "lower_mark_eV": -3.1, "upper_mark_eV": -0.2}}, "states_at_the_fermi_level_per_eV_per_atom": 0.65, "mean_states_per_eV_per_atom_in_ranges_from_the_fermi_level": {"−1.5 to 0 eV": 0.68, "−0.3 to 0 eV": 0.75, "0 to 0.3 eV": 0.56, "0 to 1.5 eV": 0.54}, "shares_at_the_fermi_level_percent": {"Tl 6p": 57, "Ba 5d": 34, "Tl 6s": 1, "the rest": 8}, "states_at_the_fermi_level_per_eV_per_atom_of_its_element": {"Ba 5d": 0.66, "Tl 6s": 0.021, "Tl 6p": 1.1}}, "ground_state": {"method": "r²SCAN", "program": "our DFT code", "energy_above_hull_meV_per_atom": 0, "magnetic_order": "none"}, "notes_on_the_results": {"notes": ["Within 1.5 eV of the Fermi level the density of states, per eV and atom and averaged over about 0.1 eV, is highest (1.20) at −0.55 eV. It stays above half of that from −0.93 to +0.08 eV. Within 1.5 eV of the Fermi level it is lowest (0.14) at +0.70 eV."]}, "run_times": {"this_property": ["Our DFT code, r²SCAN single point with density of states, 2 runs (6 atoms, 245 k-points, 1,352-point k-mesh for the density of states): 16 to 19 s each on 4 vCPUs (AMD EPYC).", "Of these, the runs added for the analysis of the shells (methods run: r²SCAN) used 64 vCPU-seconds.", "Of these, the runs added for the analysis of the Fermi level (methods run: r²SCAN) used 76 vCPU-seconds.", "A calculation may also rest on runs that weren't added for it."]}}